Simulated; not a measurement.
{"formula": "C4H11ClSi", "space_group": "Pna2_1", "property": "electric field gradients and quadrupole couplings", "method": {"name": "r²SCAN+rVV10", "program": "dft", "known_error": "In our tests on 74 crystals, 83 quadrupole couplings of various elements lay typically 10% from the measured ones, and within 25% four times in five, though small ones can be far off."}, "notes": ["The gradients are for atoms at rest. Vzz is the tensor's principal value of largest size. A coupling is the size of eQVzz/h, for the isotope's tabulated quadrupole moment Q (Stone, IAEA, INDC(NDS)-0833, 2021). A site's number counts its element's sites in the structure's order.", "Our tests had no ²H. Where water or a CH₃, NH₃ or NH₄ group turns, a measured coupling is an average, and can be far smaller.", "The remaining notes are on the crystal's structure and ground state.", "In a crystal of molecules, the gap in r²SCAN+rVV10 was typically 35 to 45% narrower than by G₀W₀ in our tests."], "structure": {"cell": {"a": 13.587, "b": 6.199, "c": 8.175}, "sites": [["Si", "4a", 0.1462, 0.1628, -0.0019], ["C", "4a", 0.0525, 0.2925, 0.1383], ["C", "4a", 0.1013, 0.2251, 0.7871], ["C", "4a", 0.15, 0.867, 0.0392], ["C", "4a", 0.2296, 0.7812, 0.5347], ["H", "4a", 0.0185, 0.7898, 0.6333], ["H", "4a", 0.0253, 0.1715, 0.7704], ["H", "4a", 0.0405, 0.4622, 0.1096], ["H", "4a", 0.08, 0.7909, 0.0084], ["H", "4a", 0.1037, 0.399, 0.7646], ["H", "4a", 0.1464, 0.1466, 0.694], ["H", "4a", 0.1665, 0.834, 0.1678], ["H", "4a", 0.1745, 0.6938, 0.4631], ["H", "4a", 0.2078, 0.7921, 0.9656], ["H", "4a", 0.2092, 0.7679, 0.6636], ["H", "4a", 0.2262, 0.9509, 0.4996], ["Cl", "4a", 0.0916, 0.2834, 0.35]], "relaxed_in": "r²SCAN+rVV10", "starting_structure": "a measured one from the Crystallography Open Database"}, "values": {"sites": {"Si": {"Vzz_1e21_V_per_m2": 1.98, "asymmetry": 0.11}, "C1": {"Vzz_1e21_V_per_m2": 5.46, "asymmetry": 0.34}, "C2": {"Vzz_1e21_V_per_m2": -1.06, "asymmetry": 0.1}, "C3": {"Vzz_1e21_V_per_m2": -1.02, "asymmetry": 0.26}, "C4": {"Vzz_1e21_V_per_m2": -1.07, "asymmetry": 0.14}, "H1": {"Vzz_1e21_V_per_m2": 2.77, "asymmetry": 0.09, "isotope": "2H", "quadrupole_coupling_size_MHz": 0.191, "highest_NQR_line_MHz": 0.148}, "H2": {"Vzz_1e21_V_per_m2": 2.85, "asymmetry": 0.03, "isotope": "2H", "quadrupole_coupling_size_MHz": 0.197, "highest_NQR_line_MHz": 0.149}, "H3": {"Vzz_1e21_V_per_m2": 2.79, "asymmetry": 0.08, "isotope": "2H", "quadrupole_coupling_size_MHz": 0.193, "highest_NQR_line_MHz": 0.149}, "H4": {"Vzz_1e21_V_per_m2": 2.83, "asymmetry": 0.03, "isotope": "2H", "quadrupole_coupling_size_MHz": 0.195, "highest_NQR_line_MHz": 0.148}, "H5": {"Vzz_1e21_V_per_m2": 2.86, "asymmetry": 0.03, "isotope": "2H", "quadrupole_coupling_size_MHz": 0.197, "highest_NQR_line_MHz": 0.149}, "H6": {"Vzz_1e21_V_per_m2": 2.87, "asymmetry": 0.03, "isotope": "2H", "quadrupole_coupling_size_MHz": 0.199, "highest_NQR_line_MHz": 0.15}, "H7": {"Vzz_1e21_V_per_m2": 2.85, "asymmetry": 0.03, "isotope": "2H", "quadrupole_coupling_size_MHz": 0.197, "highest_NQR_line_MHz": 0.149}, "H8": {"Vzz_1e21_V_per_m2": 2.82, "asymmetry": 0.03, "isotope": "2H", "quadrupole_coupling_size_MHz": 0.195, "highest_NQR_line_MHz": 0.148}, "H9": {"Vzz_1e21_V_per_m2": 2.85, "asymmetry": 0.03, "isotope": "2H", "quadrupole_coupling_size_MHz": 0.197, "highest_NQR_line_MHz": 0.149}, "H10": {"Vzz_1e21_V_per_m2": 2.87, "asymmetry": 0.03, "isotope": "2H", "quadrupole_coupling_size_MHz": 0.198, "highest_NQR_line_MHz": 0.15}, "H11": {"Vzz_1e21_V_per_m2": 2.88, "asymmetry": 0.03, "isotope": "2H", "quadrupole_coupling_size_MHz": 0.199, "highest_NQR_line_MHz": 0.151}, "Cl": {"Vzz_1e21_V_per_m2": 34.6, "asymmetry": 0.02, "Vzz_axis": "towards a neighbouring C", "isotope": "35Cl", "quadrupole_coupling_size_MHz": 68.3, "highest_NQR_line_MHz": 34.1}}}, "ground_state": {"method": "r²SCAN+rVV10", "program": "dft", "energy_above_hull_meV_per_atom": 101, "magnetic_order": "none"}, "notes_on_the_results": {"notes": ["Among the atoms of Cl, Vzz lies along 4 different directions.", "By Löwdin's projections, Cl's p orbital along the axis of Vzz holds 1.30 electrons, and the two across it 1.96 each on average. These counts move charge from anions to cations, so they compare only between sites with like neighbours, and to about 0.03 electron. In our tests such counts followed large changes of a gradient, but not always those of about 10%.", "The remaining notes are on the crystal's structure and ground state.", "Its volume ends 7% smaller than in the measured structure from which it began. The calculation leaves out thermal and zero-point expansion."]}, "run_times": {"this_property": ["r²SCAN+rVV10 single point with electric field gradients (68 atoms, 60 k-points): 19 s on 16 vCPUs (AMD EPYC).", "r²SCAN+rVV10 single point (68 atoms, 60 k-points): 50 s on 16 vCPUs (AMD EPYC).", "Together these used 18 vCPU-minutes."]}}